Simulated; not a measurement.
{"material": "amorphous In₃₇Zn₃₇Mg₂₆ oxide", "family": "amorphous oxide semiconductors", "design": {"base": "In", "second": "Mg", "second_percent": 26, "third": "Zn", "third_percent": 37, "fourth": null, "fourth_percent": 0}, "nominal_atomic_percent": {"In": 16.93, "Mg": 11.9, "O": 54.23, "Zn": 16.93}, "method": "One cell of this glass, which learned potentials quenched from the melt and DFT then relaxed. One cell's values scatter about the glass's. Springs kept the hot anions from pairing. So fast a quench leaves more disorder than a real glass has, and the composition may really crystallise or unmix. VASP then calculated the cells in r²SCAN+rVV10 at one k-point, without spin. A cell counts as relaxed if no force is over 0.15 eV/Å. A learned potential proposes how the ions follow a strain or a field, and directions in which it slides are pinned. That can leave one cell's modulus a fifth too high. The moduli are Voigt's averages, an upper bound. Neighbours are counted within 1.32 times the cation's usual distance to its three nearest anions, and their means are over the cations. The mean bond length averages each kind of bond's median. The formation energy is from the elements' crystals and molecules, whose runs had their own cutoff and k-meshes, with no correction. The electrons' responses are plain r²SCAN's. The spectrum is of independent electrons on a finer mesh, with the empty bands raised by HSE06's shift. Tauc's line is fitted where α is 30,000 to 200,000 per cm, and no gap is given where it ends well below the cells' lowest transitions. The index is at 633 nm, from ε∞ in a finite field, with that spectrum's dispersion.", "check_against_measurements": {"summary": "Against measurements on dense films and bulk glasses of oxides and oxynitrides, this method's mean error, and its root-mean-square error in a change, were: density 1% low and 5% (45 cases); Young's modulus 18% low and 21% (29 cases); index 1% high and 3% (34 cases); dielectric constant κ 3% low and 37% (76 cases); Tauc gap 13% low and 23% (31 cases, and 1 with no value). Over amorphous materials of all sorts, they were 1% high and 2% for 50 bond lengths, and 1% high and 13% for 53 coordination numbers. No formation energy or thermal conductivity was compared.", "properties": {"density": {"bar": "met", "least_change_taken_as_resolved": "12%"}, "Young's modulus": {"bar": "missed, with an error in a change of 21% (23% among films), against a bar of 11% and 64% for predicting no change", "least_change_taken_as_resolved": "26%"}, "refractive index": {"bar": "missed, with an error in a change of 4.1% among films, against a bar of 3.5% and 19% for predicting no change", "least_change_taken_as_resolved": "7%"}, "dielectric constant κ": {"bar": "missed, with an error in a change of 37% (45% among films), against a bar of 15% and 90% for predicting no change", "least_change_taken_as_resolved": "57%"}, "mean bond length": {"bar": "missed, with an error in a change of 2.7% among films, against a bar of 2% and 22% for predicting no change", "least_change_taken_as_resolved": "4%"}, "mean coordination number": {"bar": "missed, with an error in a change of 13% (15% among films), against a bar of 10% and 69% for predicting no change", "least_change_taken_as_resolved": "17%"}}}, "atoms_in_the_cell": {"In": 16, "Mg": 12, "O": 53, "Zn": 17}, "density_g_per_cm3": 5.535, "youngs_modulus_gpa": 97.164, "mean_coordination": 4.689, "mean_bond_length_angstrom": 2.062, "formation_energy_ev_per_atom": -1.932, "bulk_modulus_gpa": 90.116, "shear_modulus_gpa": 36.796, "failures": [], "structure_from_the_learned_potential": {"cubic_cell_side_angstrom": 10.718, "positions_angstrom": {"In": [[4.406, 7.66, 3.14], [7.292, 8.572, 8.573], [8.352, 3.463, 5.264], [5.84, 0.468, 1.586], [6.364, 1.325, 9.238], [5.447, 2.127, 4.256], [5.908, 6.403, 6.094], [8.431, 9.596, 0.707], [8.966, 0.939, 3.101], [3.174, 9.822, 9.82], [7.741, 2.976, 0.792], [3.481, 6.614, 8.466], [0.082, 7.516, 8.508], [7.553, 5.793, 3.074], [1.963, 6.056, 2.352], [1.662, 7.86, 5.24]], "Mg": [[0.68, 1.352, 1.104], [8.194, 5.529, 7.961], [10.44, 5.677, 4.943], [5.228, 7.832, 0.524], [9.174, 8.331, 6.123], [10.297, 10.404, 9.035], [1.769, 10.086, 7.147], [10.08, 4.103, 2.129], [1.19, 0.032, 4.255], [3.513, 2.022, 9.826], [1.701, 4.443, 10.172], [3.207, 4.794, 5.024]], "O": [[1.258, 4.424, 5.425], [0.521, 6.94, 3.636], [1.379, 1.73, 3.078], [0.692, 3.455, 8.694], [0.6, 5.159, 1.026], [3.752, 5.067, 10.036], [8.187, 10.022, 5.484], [3.05, 6.584, 4.261], [5.701, 3.454, 0.498], [10.703, 6.944, 6.417], [1.812, 1.224, 5.971], [2.738, 9.461, 4.054], [4.277, 1.331, 2.684], [8.424, 4.959, 1.331], [2.716, 0.732, 8.401], [9.65, 2.308, 1.61], [7.824, 2.948, 9.352], [9.884, 8.008, 1.125], [9.322, 6.297, 9.281], [2.112, 2.611, 0.323], [3.329, 4.416, 2.726], [0.342, 9.598, 5.771], [9.3, 9.022, 8.128], [9.322, 4.603, 3.836], [6.522, 10.395, 8.054], [8.459, 7.461, 4.114], [4.392, 8.175, 9.457], [7.094, 2.121, 2.933], [7.579, 7.267, 6.992], [7.407, 0.79, 0.28], [1.518, 6.012, 8.687], [4.035, 5.73, 6.679], [6.848, 2.287, 6.012], [10.149, 10.669, 0.174], [1.22, 9.246, 8.935], [4.82, 2.54, 8.377], [6.661, 4.921, 4.789], [5.582, 8.161, 4.849], [2.113, 10.371, 0.875], [3.282, 7.27, 1.369], [4.159, 3.146, 5.512], [2.968, 8.559, 6.781], [4.673, 0.552, 10.443], [4.942, 9.31, 1.906], [5.805, 6.42, 2.028], [7.589, 10.09, 2.586], [9.751, 1.848, 4.844], [7.043, 8.351, 10.566], [10.492, 10.121, 2.952], [4.94, 0.428, 5.586], [6.33, 5.039, 7.916], [10.118, 1.149, 7.824], [9.345, 4.336, 6.902]], "Zn": [[0.966, 2.651, 4.745], [4.613, 4.93, 1.277], [7.197, 8.985, 4.122], [9.633, 6.2, 0.401], [5.48, 4.27, 9.46], [9.47, 2.926, 8.433], [9.919, 8.264, 3.13], [9.716, 0.343, 6.135], [0.593, 9.298, 1.082], [6.773, 0.323, 6.291], [0.677, 4.824, 7.287], [4.171, 9.42, 5.55], [5.535, 3.632, 6.846], [1.229, 1.933, 7.73], [2.87, 2.644, 2.144], [3.711, 1.542, 6.698], [3.271, 10.313, 2.403]]}}, "structure_relaxed_by_dft": {"cubic_cell_side_angstrom": 10.704, "positions_angstrom": {"In": [[4.371, 7.694, 3.128], [7.229, 8.552, 8.558], [8.331, 3.444, 5.246], [5.84, 0.478, 1.58], [6.351, 1.332, 9.218], [5.434, 2.15, 4.254], [5.886, 6.412, 6.065], [8.423, 9.575, 0.69], [8.974, 0.927, 3.096], [3.184, 9.796, 9.809], [7.748, 2.959, 0.786], [3.505, 6.586, 8.464], [0.087, 7.508, 8.52], [7.529, 5.781, 3.065], [1.952, 6.062, 2.34], [1.667, 7.833, 5.241]], "Mg": [[0.688, 1.351, 1.089], [8.175, 5.524, 7.943], [10.408, 5.665, 4.937], [5.224, 7.813, 0.52], [9.161, 8.321, 6.134], [10.28, 10.388, 9.034], [1.77, 10.065, 7.147], [10.069, 4.1, 2.127], [1.195, 0.015, 4.259], [3.5, 2.008, 9.81], [1.701, 4.447, 10.159], [3.193, 4.784, 5.01]], "O": [[1.245, 4.42, 5.405], [0.515, 6.921, 3.638], [1.378, 1.701, 3.071], [0.7, 3.462, 8.67], [0.6, 5.145, 1.025], [3.764, 5.066, 10.052], [8.189, 10.008, 5.466], [3.057, 6.576, 4.252], [5.703, 3.417, 0.521], [10.702, 6.917, 6.426], [1.802, 1.198, 5.955], [2.743, 9.431, 4.037], [4.281, 1.346, 2.68], [8.404, 4.943, 1.328], [2.714, 0.729, 8.382], [9.647, 2.303, 1.608], [7.81, 2.957, 9.333], [9.879, 7.993, 1.12], [9.331, 6.251, 9.256], [2.109, 2.615, 0.316], [3.312, 4.414, 2.735], [0.343, 9.566, 5.777], [9.265, 8.997, 8.155], [9.297, 4.593, 3.826], [6.513, 10.392, 8.033], [8.442, 7.431, 4.119], [4.44, 8.167, 9.414], [7.1, 2.118, 2.952], [7.563, 7.259, 6.971], [7.408, 0.787, 0.266], [1.535, 6.014, 8.7], [4.022, 5.716, 6.658], [6.826, 2.298, 6.023], [10.14, 10.66, 0.186], [1.225, 9.237, 8.938], [4.805, 2.548, 8.373], [6.629, 4.904, 4.777], [5.574, 8.16, 4.832], [2.116, 10.375, 0.861], [3.234, 7.316, 1.35], [4.137, 3.143, 5.516], [2.97, 8.546, 6.776], [4.67, 0.55, 10.427], [4.941, 9.314, 1.891], [5.772, 6.417, 2.031], [7.591, 10.074, 2.569], [9.742, 1.842, 4.839], [7.04, 8.315, 10.56], [10.495, 10.09, 2.959], [4.94, 0.437, 5.558], [6.302, 5.074, 7.931], [10.111, 1.146, 7.822], [9.321, 4.337, 6.875]], "Zn": [[0.969, 2.639, 4.741], [4.618, 4.899, 1.296], [7.192, 8.974, 4.102], [9.61, 6.188, 0.398], [5.496, 4.261, 9.477], [9.461, 2.936, 8.408], [9.898, 8.244, 3.132], [9.709, 0.342, 6.134], [0.604, 9.288, 1.089], [6.777, 0.329, 6.265], [0.672, 4.855, 7.277], [4.172, 9.418, 5.546], [5.507, 3.658, 6.854], [1.233, 1.938, 7.706], [2.862, 2.642, 2.142], [3.714, 1.533, 6.698], [3.26, 10.331, 2.397]]}}, "run_times": ["melt and quench on the learned potential PET-MAD-S 1.6 (with VASP's single points, to correct its pressure), 6 runs (98 to 103 atoms): 2,093 to 3,925 s each on 16 vCPUs (AMD EPYC, Intel Xeon).", "r²SCAN+rVV10 relaxation in VASP, 6 runs (98 to 103 atoms): 694 to 2,900 s each on 16 vCPUs (AMD EPYC, Intel Xeon).", "r²SCAN response to a field in VASP, 4 runs (98 to 103 atoms): 1,499 to 3,097 s each on 16 vCPUs (AMD EPYC, Intel Xeon).", "r²SCAN+rVV10 force constants in VASP, 4 runs (98 to 103 atoms): 1,104 to 1,992 s each on 16 vCPUs (AMD EPYC).", "r²SCAN+rVV10 elastic constants in VASP, 6 runs (98 to 103 atoms): 1,973 to 3,551 s each on 16 vCPUs (AMD EPYC, Intel Xeon).", "HSE06 levels in VASP, 4 runs (98 to 103 atoms): 253 to 365 s each on 16 vCPUs (AMD EPYC, Intel Xeon).", "r²SCAN optical spectrum in VASP, 4 runs (98 to 103 atoms): 1,105 to 1,343 s each on 16 vCPUs (AMD EPYC, Intel Xeon)."]}